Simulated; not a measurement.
{"formula": "Na5UO2(HSO4)(SO4)3·H2O", "space_group": "P-1", "property": "orbital make-up of the electronic states", "method": {"name": "r²SCAN, with Löwdin's projections of the states", "program": "our DFT code", "known_error": "In our tests on 61 crystals, our DFT code and VASP agreed within 0.05 eV on a centre and 1 point on a share nine times in ten, but another choice of orbitals often changes a share by 10 to 60% of itself, and typically moves a centre by 0.1 eV, or by 0.3 for an early metal's d and 0.7 for a metal's p."}, "notes": ["Our DFT code projects the states on free atoms' orbitals, made orthogonal by Löwdin's method, and our own script averages over energy, so counts and shares are approximate.", "A shell's centre is the mean energy of the middle 80% of its filled states, over all its element's atoms, and its marks are the means around their 10% and 90% points. Its count includes its share of the bonds, so a formally empty shell has one too.", "What a shell has below the lowest energy that is counted, as in the 2s bands of N, O and F, is left out, so its count can be short.", "Energies are from the valence-band top, and states are counted down to −12 eV. A shell may have gaps between its marks, so its centre is a mean and needn't be a level. Weight in a distant band can pull a mark far out, and the centre too.", "In reality the 5f states of U are much changed by spin–orbit coupling and by correlation, which are left out, so their figures are only a rough guide.", "The shares of the highest filled and the lowest empty state are means over any states that are degenerate with them. Those within 0.3 eV can differ, since a flatter band nearby can outweigh that state.", "The rest of the states lies in shells that aren't named, such as most elements' outer s, or in no orbital, as between the atoms. Most metals' empty p shells aren't projected on, so their neighbours' counts and shares take in part of that weight.", "The d shell of U is wide enough to take in part of the neighbours' states, so its weight in the filled states can be too high.", "The remaining notes are on the crystal's structure and ground state.", "Where empty 5f levels set the gap, that in r²SCAN can be far narrower than a hybrid functional's, and we haven't tested it against measurement.", "With spin–orbit coupling a gap in r²SCAN is usually too narrow, so it needn't be nearer the real one than the gap without."], "caution": "The crystal's structure or ground state is in some doubt; see the notes after the results.", "structure": {"cell": {"a": 5.285, "b": 11.469, "c": 13.516, "alpha": 102.32, "beta": 97.79, "gamma": 91.48}, "sites": [["Na", "1a", 0, 0, 0], ["Na", "1g", 0, 0.5, 0.5], ["Na", "2i", -0.0011, 0.5044, 0.7534], ["Na", "2i", 0.0509, 0.7877, 0.1776], ["Na", "2i", 0.4193, 0.029, 0.3867], ["Na", "2i", 0.4674, 0.6746, 0.4099], ["U", "2i", 0.4794, 0.2728, 0.0793], ["H", "2i", 0.0278, 0.9226, 0.7544], ["H", "2i", 0.1388, 0.1974, 0.2862], ["H", "2i", 0.0585, 0.8646, 0.5991], ["S", "2i", 0.0453, 0.1739, 0.5652], ["S", "2i", 0.4659, 0.3875, 0.3518], ["S", "2i", 0.4705, 0.6031, 0.1432], ["S", "2i", 0.4863, 0.0267, 0.8623], ["O", "2i", 0.0429, 0.3043, 0.5825], ["O", "2i", 0.0706, 0.1283, 0.3069], ["O", "2i", 0.0694, 0.8742, 0.359], ["O", "2i", 0.1378, 0.8788, 0.5372], ["O", "2i", 0.1674, 0.2349, 0.0083], ["O", "2i", 0.2048, 0.6953, 0.8537], ["O", "2i", 0.2059, 0.0212, 0.8589], ["O", "2i", 0.2526, 0.3766, 0.8302], ["O", "2i", 0.3016, 0.1331, 0.5505], ["O", "2i", 0.2857, 0.5547, 0.6515], ["O", "2i", 0.2916, 0.48, 0.3906], ["O", "2i", 0.3342, 0.6405, 0.2317], ["O", "2i", 0.3422, 0.3286, 0.2435], ["O", "2i", 0.3707, 0.6695, 0.0639], ["O", "2i", 0.3879, 0.8986, 0.0371], ["O", "2i", 0.4002, 0.4732, 0.0991], ["O", "2i", 0.4141, 0.0947, 0.1432], ["O", "2i", 0.4372, 0.924, 0.2207], ["O", "2i", 0.4868, 0.2962, 0.4124]], "relaxed_in": "r²SCAN", "starting_structure": "a measured one from the Crystallography Open Database"}, "values": {"filled_shells": {"U 6d": {"electrons_per_atom": 1.7, "centre_eV": -4.04, "lower_mark_eV": -7.7, "upper_mark_eV": -2.2}, "U 5f": {"electrons_per_atom": 2.6, "centre_eV": -2.07, "lower_mark_eV": -4.4, "upper_mark_eV": -0.8}, "H 1s": {"electrons_per_atom": 0.4, "centre_eV": -7.5, "lower_mark_eV": -9.9, "upper_mark_eV": -4.3}, "S 3p": {"electrons_per_atom": 1.2, "centre_eV": -6.12, "lower_mark_eV": -7.3, "upper_mark_eV": -4.0}, "O 2p": {"electrons_per_atom": 4.8, "centre_eV": -2.94, "lower_mark_eV": -6.8, "upper_mark_eV": -0.5}}, "shares_within_0.3_eV_of_the_valence_band_top_percent": {"O 2p": 98, "U 5f": 1, "the rest": 1}, "shares_within_0.3_eV_of_the_conduction_band_bottom_percent": {"U 5f": 95, "O 2p": 4, "the rest": 1}, "shares_of_the_highest_filled_state_percent": {"O 2p": 99, "the rest": 1}, "shares_of_the_lowest_empty_state_percent": {"U 5f": 97, "O 2p": 2, "the rest": 1}}, "ground_state": {"method": "r²SCAN", "program": "our DFT code", "energy_above_hull_meV_per_atom": 0, "magnetic_order": "none"}, "notes_on_the_results": {"notes": ["The remaining notes are on the crystal's structure and ground state.", "The ground state's band edges weren't searched for again with spin–orbit coupling, so its gap with that may be too wide."]}, "run_times": {"this_property": ["Our DFT code, r²SCAN single point with density of states (64 atoms, 45 k-points, 275-point k-mesh for the density of states): 6.8 min on 16 vCPUs (AMD EPYC)."]}}